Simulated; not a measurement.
{"formula": "YScO2(O2)", "space_group": "Cm", "property": "dielectric response", "method": {"name": "r²SCAN perturbation theory, at 0 K", "program": "dft", "known_error": "In our tests against measurements, in r²SCAN, electronic permittivities under 5, in transition metals' compounds, were typically 10% off (4 crystals), and static ones under 20 were 4% off (85, mostly measured at room temperature)."}, "notes": ["The indices and the reflectance, at normal incidence, hold well below the gap and above the vibrations, and the polarisability is by Clausius and Mossotti's relation. A single permittivity is a mean over directions, and the single index and the reflectance follow from the mean electronic permittivity. The principal indices are listed lowest first, and the birefringence is their spread.", "Tensors have x along a and y in the plane of a and b, and a Born tensor is that of the atom at its site's listed position, with a row for each direction of the field. An element's sites are numbered in the structure's order.", "The listed frequencies are harmonic, at Γ and transverse, with each degenerate set given once. Stability away from Γ wasn't calculated.", "The static permittivity is for a cell that keeps its shape, so it leaves out any part from a piezoelectric strain.", "The remaining notes are on the crystal's structure and ground state.", "The gap in r²SCAN is typically 20 to 30% too narrow, by our tests."], "caution": "Some of these results are doubtful; see the notes after them.", "values": {"static_permittivity": 12.9, "electronic_permittivity": 4.19, "ionic_permittivity": 8.66, "refractive_index": 2.05, "principal_refractive_indices": [1.986, 1.995, 2.157], "birefringence": 0.171, "reflectance_below_the_gap": 0.118, "electronic_polarisability_Å3_per_formula_unit": 8.66, "static_permittivity_tensor": [[13.8, 0, -0.4], [0, 12.8, 0], [-0.4, 0, 11.9]], "electronic_permittivity_tensor": [[4.55, 0, -0.24], [0, 3.94, 0], [-0.24, 0, 4.09]], "born_charges_e": [{"site": "Y", "mean": 3.72, "tensor": [[3.67, 0, -0.09], [0, 3.59, 0], [0.05, 0, 3.9]]}, {"site": "Sc", "mean": 3.67, "tensor": [[3.83, 0, 0.09], [0, 3.7, 0], [0.08, 0, 3.49]]}, {"site": "O1", "mean": -2.38, "tensor": [[-2.76, 0, 0.11], [0, -2.3, 0], [0.12, 0, -2.06]]}, {"site": "O2", "mean": -2.4, "tensor": [[-2.56, 0, 0.14], [0, -2.28, 0], [0.09, 0, -2.37]]}, {"site": "O3", "mean": -1.45, "tensor": [[-1.37, 0, 0.02], [0, -1.3, 0], [0.05, 0, -1.69]]}, {"site": "O4", "mean": -1.16, "tensor": [[-0.81, 0, -0.26], [0, -1.42, 0], [-0.4, 0, -1.27]]}], "infrared_active_frequencies_cm-1": [166, 174, 268, 293, 302, 356, 361, 375, 398, 421, 456, 481, 494, 503, 921], "permittivity_that_each_adds": [0.03, 0.01, 1.65, 2.08, 1.39, 0.96, 0.51, 0.95, 0.03, 0.29, 0.29, 0.06, 0.16, 0.23, 0.01], "other_optical_frequencies_cm-1": [], "highest_polar_longitudinal_frequency_cm-1": 923}, "structure": {"cell": {"a": 6.687, "b": 3.558, "c": 5.945, "beta": 96.06}, "sites": [["Y", "2a", 0, 0, 0], ["Sc", "2a", 0.3608, 0, 0.4551], ["O", "2a", 0.038, 0, 0.3874], ["O", "2a", 0.3278, 0, 0.0969], ["O", "2a", 0.5855, 0, 0.7637], ["O", "2a", 0.7762, 0, 0.6639]], "relaxed_in": "r²SCAN", "starting_structure": "a calculated one from the Alexandria database"}, "ground_state": {"method": "r²SCAN", "program": "dft", "energy_above_hull_meV_per_atom": 76, "magnetic_order": "none"}, "notes_on_the_results": {"notes": ["The k-mesh may be coarse for the vibrations. It wasn't refined further, since a small error in their forces would change the static permittivity by under 4%.", "Of the 8.66 that the ions add to the mean permittivity, 2.08 comes from the vibration at 293 cm⁻¹ (kinetic energy 73% O and 20% Sc), 1.65 from that at 268 cm⁻¹ (71% O and 27% Sc) and 1.39 from that at 302 cm⁻¹ (49% Y and 45% O). The polar vibrations' mean frequency, weighted by what each adds and taken over inverse squares, is 317 cm⁻¹.", "The lowest optical vibration's kinetic energy is 51% Sc, 37% Y and 12% O, and the highest one's 100% O."]}, "run_times": {"this_property": ["r²SCAN DFPT Γ-point phonons, permittivity and Born charges with their ground state (6 atoms, 128 k-points, further k-points of its own for the field's response): 10 s on 16 vCPUs (AMD EPYC)."]}}